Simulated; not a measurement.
{"step": "Al(CH3CH(CH3)O)(CH3)* → Al(CH3)* + CH3CH(CH3)O*", "face": "γ-TiAl(110)", "about": "Part of a network of reactions for the thermal atomic layer deposition of TiAl on itself. The slab was cut from the crystal at rev-vdW-DF2's lattice (a = 2.808, c = 4.064 Å), and is 8.4 Å thick, with its lowest 57% of atoms held and Al outermost. Its indices are those of the usual four-atom cell, whose a is √2 times that one. In rev-vdW-DF2 it had the lowest surface energy, by only 1 to 3%, of 8 endings of 5 low-index faces that aren't polar, each in its smallest cell, at chemical potentials midway between those of the film's equilibria with its two neighbouring solids. In rev-vdW-DF2's tests of this slab with Cl, CO and an adatom, a finer k-mesh than the energies' moved an energy of adsorption by up to 0.02 eV (1.3%), a wider cell (where the site was the same) by 0.02 eV (1.4%), and more held layers by 0.09 eV (6.0%), where the percentages are of those energies' mean size. The film is taken to be this form of the crystal, though it may grow in another, or be amorphous. The clean slab has no moment in rev-vdW-DF2, but r²SCAN+rVV10 has a magnetic state that is 5 meV an atom lower, which isn't used.", "method": "Plane-wave PAW DFT in our DFT code. rev-vdW-DF2 made the structures and vibrations, from starts that learned potentials proposed, and r²SCAN+rVV10, optB88-vdW and RPBE are single points on those structures. optB88-vdW is close kin to rev-vdW-DF2, so their agreement shows little, and RPBE has no dispersion, so it binds large fragments too weakly. A star marks what is adsorbed. Each fragment is alone in its cell on a clean face, where a film that grows is crowded and rough. Energies are electronic, with no zero-point energy unless they say so. The slab is Al48Ti36, with its lowest 48 atoms held, in a cell of 1.37 nm² by 27.5 Å, with a dipole correction. Its k-mesh is 2×2 shifted for structures and 3×3 for energies, which are extrapolated from a Gaussian smearing of 0.2 eV. Each energy had a search for lower electronic states. rev-vdW-DF2's also tested for a magnet, and the other methods have spin only where it found one. Wavenumbers are with the slab held still, so by the reduced mass the stretch of a bond to one of its atoms is too low, by up to about half where that atom is much the lighter. Reactants and products are each at their lowest found, and apart, from runs that aren't among those timed here. Atoms count as bonded within 1.22 times the sum of their covalent radii plus 0.1 Å, and hollows of different stacking aren't told apart.", "search": "The learned potential PET-MAD began 18 scans and 40 guesses with the bonds half made, and refined the lowest, which it also tried at 24 other places. Another learned potential climbed from 32 copies of the lowest tops. DFT tried 3 of the lowest paths, and a lower one may exist. Moves between sites and conformers are taken to be faster than the step. One calculator jumped between all these structures, which is the likely cause of any warning on its trajectory's energy.", "known_errors": ["Against 15 barriers of small molecules on Ru, Rh, Ir and NiAl, derived from measurements (three are those of functionals that match molecular beams, one of them RPBE), the mean absolute error was 0.41 eV (46% of the mean size) in rev-vdW-DF2, 0.50 (55%) in r²SCAN+rVV10, 0.35 (39%) in optB88-vdW and 0.16 (18%) in RPBE. On average rev-vdW-DF2 put the 7 from the gas 0.56 eV (77%) too low, the 5 splittings on the surface 0.29 eV (31%) too low and the 3 recombinations 0.28 eV (22%) too high. In rev-vdW-DF2, 29 differences between them of over 0.2 eV (0.87 on average) were 58% off, and 86% had the right sign. So rev-vdW-DF2 missed our pass mark (0.2 eV and 25%, with differences under 50% off and 85% right in sign). RPBE met it. Trends between faces are barely tested. No measured case had a halogen, a precursor or a large ligand, or was on Mo or a silicide.", "In all 26 whole reactions that were checked against tabulated enthalpies (of metal halides, carbonyls and RuO₄), all four methods put the way from the gaseous precursor to the film too far uphill, by a mean 1.6 to 1.9 eV a molecule (47% to 57% of the mean size). Their spread doesn't show this error, and how it's shared among the steps is unknown.", "A random 162 steps were searched again on PET-MAD alone, about three times as hard and from another seed. In rev-vdW-DF2 its top was over 0.1 eV lower (about 14% of a typical barrier) in 24, and that much higher in 11. Only 10 of the lower ones were converged saddles that lead to the products, and those were at most 0.5 eV lower.", "As a test of the program alone, VASP made r²SCAN+rVV10 single points on the same structures for 1099 steps of smaller fragments without spin. Its barriers differed from our DFT code's by a mean 0.004 eV (0.6% of their mean size), and by at most 0.03."], "outcome": "The top is a saddle that was converged on DFT's forces, with a negative curvature along its mode. DFT relaxations from its two sides gave the structures before and after it. Those could stop at 0.05 eV/Å, so either may be a shelf and no true minimum.", "top_above_the_reactants_eV": {"rev-vdW-DF2": 0.52, "r²SCAN+rVV10": 0.64, "optB88-vdW": 0.54, "RPBE": 0.68, "range": "0.16 eV, 27% of their mean size (0.12 eV without RPBE)"}, "reaction_energy_eV": {"rev-vdW-DF2": 0.19, "r²SCAN+rVV10": 0.21, "optB88-vdW": 0.21, "RPBE": 0.22, "range": "0.03 eV, 14% of their mean size (0.02 eV without RPBE)", "signs": "agree"}, "rates": {"about": "By transition-state theory, at kT/h over the highest in free energy of the top and the two sides, with no tunnelling, diffusion or count of equivalent paths. Where two fragments meet, a constant is per site, and is to be multiplied by both coverages. The adsorbate's atoms vibrate harmonically on a rigid slab, with imaginary modes and those under 50 cm⁻¹ raised to that, which understates the entropy of what is loosely bound.", "°C": [200, 300, 400], "forward": {"rev-vdW-DF2_zero_point_change_to_the_top_eV": -0.02, "rev-vdW-DF2_prefactor_over_the_top_at_300_°C_per_s": "1.7e+12", "log10_rate_constant_per_s": {"rev-vdW-DF2": [7.0, 7.9, 8.6], "r²SCAN+rVV10": [5.7, 6.9, 7.7], "optB88-vdW": [6.8, 7.7, 8.4], "RPBE": [5.2, 6.4, 7.3], "range": [1.8, 1.5, 1.3], "range_without_RPBE": [1.3, 1.0, 0.9]}}, "backward": {"rev-vdW-DF2_zero_point_change_to_the_top_eV": 0.0, "rev-vdW-DF2_prefactor_over_the_top_at_300_°C_per_s": "5.1e+11", "log10_rate_constant_per_s": {"rev-vdW-DF2": [8.2, 8.8, 9.3], "r²SCAN+rVV10": [7.2, 8.0, 8.6], "optB88-vdW": [8.3, 8.9, 9.3], "RPBE": [6.8, 7.7, 8.3], "range": [1.5, 1.2, 1.0], "range_without_RPBE": [1.1, 0.9, 0.7]}}}, "in_rev-vdW-DF2": {"apart": {"Al(CH3CH(CH3)O)(CH3)*": "Al to 4 Al and 1 Ti; O to 1 Al", "Al(CH3)*": "Al to 4 Al and 1 Ti", "CH3CH(CH3)O*": "O to 2 Al"}, "along_the_path": {"before": {"eV_against_the_top_on_the_structures_mesh": -0.23, "parting_Al1–O16_Å": 2.03, "bonded": "Al to 4 Al and 1 Ti; O to 2 Al"}, "top": {"eV_against_the_top_on_the_structures_mesh": 0.0, "parting_Al1–O16_Å": 2.89, "bonded": "Al to 2 Al and 2 Ti; O to 2 Al"}, "after": {"eV_against_the_top_on_the_structures_mesh": -0.31, "parting_Al1–O16_Å": 3.91, "bonded": "Al to 4 Al and 1 Ti; O to 2 Al"}}, "at_the_top": {"bonds_to_the_slab_Å": {"Al1–Al(s)": [2.56, 2.66], "Al1–Ti(s)": [2.78, 2.84], "O16–Al(s)": [1.93, 1.96]}, "own_bonds_Å": {"Al1–C2": 1.97, "C6–C10": 1.52, "C10–C12": 1.52, "C10–O16": 1.47}, "bader_charge_e": "not given, as its basins were doubtful", "work_function_eV": {"clean": 4.29, "with_it": 3.88}, "d_band_centre_of_the_bonded_atoms_when_clean_eV": 1.13, "largest_move_of_a_slab_atom_Å": 0.3, "wavenumbers_cm-1": "66i 59 63 73 77 122 145 166 189 198 210 229 252 267 389 492 505 613 623 639 777 890 902 918 1078 1132 1152 1157 1296 1320 1350 1364 1394 1400 1426 1428 1440 1449 2853 2929 2931 2932 2996 2997 3007 3012 3015 3025", "structure_Å": "Al1 0.00 0.00 1.19; C2 -0.15 0.03 3.16; H3 -1.19 -0.14 3.46; H4 0.47 -0.76 3.62; H5 0.17 1.00 3.56; C6 3.08 2.71 3.35; H7 3.04 3.64 2.77; H8 2.09 2.54 3.80; H9 3.81 2.85 4.16; C10 3.49 1.54 2.48; H11 4.46 1.76 2.01; C12 3.58 0.23 3.24; H13 4.38 0.30 4.00; H14 2.64 -0.01 3.75; H15 3.84 -0.60 2.57; O16 2.52 1.40 1.39; Ti(s) 0.14 -1.38 -1.22; Ti(s) 0.07 1.34 -1.31; Al(s) 2.41 -0.04 0.07; Al(s) -2.23 -0.04 -0.06; Al(s) 2.15 2.77 0.08"}}, "run_times": ["a search for a fragment's poses with the learned potential PET-MAD (100 atoms): 834 s on 16 vCPUs (AMD EPYC).", "a search for a step's saddles with the learned potential PET-MAD (100 atoms): 923 s on 16 vCPUs (AMD EPYC).", "rev-vdW-DF2 search for a saddle and its ends in our DFT code, with the learned potential PET-MAD choosing the steps (100 atoms): 897 s on 16 vCPUs (AMD EPYC).", "rev-vdW-DF2 relaxation of a slab in our DFT code (84 atoms): 24 s on 16 vCPUs (AMD EPYC).", "rev-vdW-DF2 single point on a slab in our DFT code, with a search for lower electronic states, 3 runs (84 to 100 atoms): 22 to 1,490 s each on 16 vCPUs (AMD EPYC, Intel Xeon).", "r²SCAN+rVV10 single point on a slab in our DFT code, with a search for lower electronic states, 2 runs (84 to 100 atoms): 122 to 210 s each on 16 vCPUs (AMD EPYC).", "optB88-vdW single point on a slab in our DFT code, with a search for lower electronic states, 2 runs (84 to 100 atoms): 37 to 149 s each on 16 vCPUs (AMD EPYC, Intel Xeon).", "RPBE single point on a slab in our DFT code, with a search for lower electronic states, 2 runs (84 to 100 atoms): 27 to 46 s each on 16 vCPUs (AMD EPYC).", "searches for saddles and their ends with a learned potential, and not DFT (100 atoms): 45 s on one shared H100.", "rev-vdW-DF2 force constants of an adsorbate by finite differences in our DFT code, 3 runs (100 atoms): 566 to 1,020 s each on 16 vCPUs (AMD EPYC)."]}